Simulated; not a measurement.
{"material": "Al₀.₉₃₇₅Ga₀.₀₆₂₅N/Al₀.₆₂₅Ga₀.₃₇₅N on AlN(0001)", "family": "junctions of wurtzite nitrides and oxides", "design": {"substrate": "AlN", "face": "0001", "first": "Al0.9375Ga0.0625N", "second": "Al0.625Ga0.375N"}, "junction": "Al₀.₉₃₇₅Ga₀.₀₆₂₅N/Al₀.₆₂₅Ga₀.₃₇₅N on AlN(0001)", "substrate": "AlN", "face": "0001", "method": "VASP. Each layer is strained to the substrate's lattice and relaxed in r²SCAN+rVV10. Its band edges are HSE06's, plus the shift that spin–orbit coupling gives the valence edge in r²SCAN. A superlattice of the two, relaxed in r²SCAN, lines them up. An alloy's conduction edge is the centre of its lowest unfolded valley.", "check_against_measurements": {"summary": "Against ten measured wurtzite junctions, all with GaN or ZnO as one side, changes in the barrier for holes were worse than predicting none. That comes from ScAlN on GaN, which missed a second-hand value (Jin et al., 2020, as quoted by Lonergan et al., 2026) by 0.79 eV. Our DFT code gives the same barrier within 0.01, and the cause is unchecked. Scandium was left out of these rules after that was seen. The other nine missed by 0.07 on average, where their measured barriers average only 0.11 and none is over 0.25, so they miss the bar too. Of four barriers for electrons, two came out at about half the measured value, and one at over twice it. Larger barriers are unchecked, and the gaps weren't scored.", "properties": {"barrier for electrons": {"bar": "missed, with only four measured junctions against the six needed, which were 0.18 eV off on barriers that average 0.33", "least_change_taken_as_resolved": "0.35 eV"}, "barrier for holes": {"bar": "missed, with an error in a change of 0.25 eV, or 0.09 without one junction with scandium, where predicting no change has 0.17 and the bar is half of that", "least_change_taken_as_resolved": "0.35 eV"}}, "failed": {"barrier for holes, counting one junction with scandium, which was then left out of the family": "an error in a change of 0.25 eV, against a bar of 0.09 and 0.17 for predicting no change"}}, "limits": "The atoms are at rest and the interfaces abrupt. Each layer is taken as coherent and uniform, whether or not it could be grown so. This method's gaps are mostly too small, by up to about 0.3 eV in cubic III–V compounds, 0.5 in cubic II–VI ones and 0.9 in ZnO, so it can close a narrow gap that is really open. On this polar face the layers' polarisation gives them fields. The barriers are the steps at the interfaces, without those. An alloy's small cell can split its top valence bands without any strain, which lifts its valence edge. The small cell also mixes the valleys, so the conduction edge can lie 0.3 eV above the cell's lowest level, and is then uncertain by about 0.1. The line-up is the mean over two cuts of the alloy's cell, of which the first is shown.", "definition": "A barrier is the step in energy that a carrier meets in passing from the first layer into the second, as the mean of the superlattice's two interfaces. For electrons it is the second layer's conduction edge less the first's, and for holes the first layer's valence edge less the second's.", "barriers_eV": {"HSE06": {"electrons": -0.502, "holes": -0.28}, "HSE06 with spin–orbit coupling": {"electrons": -0.502, "holes": -0.28}}, "alignment_as_calculated": "of type I, with both carriers in the second layer, though its smaller barrier is near enough to zero for the method's error to change the type", "fields_along_0001_in_the_superlattices_layers_MV_per_cm": [2.1, -2.2], "first_layer": {"material": "Al0.9375Ga0.0625N", "cell": "one special quasirandom structure of 32 atoms", "unstrained_a_by_Vegards_law_A": 3.107, "mean_strain_in_plane_percent": -0.16, "strain_along_growth_axis_percent": 0.13, "mean_tensile_stress_in_plane_GPa": -0.7, "mean_bond_lengths_A": {"Al–N": 1.887, "Ga–N": 1.938}, "band_gap_eV": {"HSE06": 5.474, "HSE06 with spin–orbit coupling": 5.474}, "HSE06_valleys_above_conduction_edge_eV": {"Γ": [0.0], "U": [0.77, 0.77, 0.77], "K": [0.87], "M": [1.62, 1.62, 1.62]}, "r2SCAN_splitting_of_top_two_valence_bands_by_strain_and_the_cells_low_symmetry_eV": 0.139, "structure_before_relaxing": {"cell_A": [[6.204, 0.0, 0.0], [-3.102, 5.373, 0.0], [0.0, 0.0, 9.976]], "symbols": ["Al", "N", "Al", "N", "Al", "N", "Al", "N", "Al", "N", "Al", "N", "Al", "N", "Al", "N", "Al", "N", "Al", "N", "Al", "N", "Al", "N", "Al", "N", "Al", "N", "Al", "N", "Ga", "N"], "positions_A": [[-0.0, 1.791, 1.247], [-0.0, 1.791, 3.117], [1.551, 0.895, 3.741], [1.551, 0.895, 0.623], [-0.0, 1.791, 6.235], [-0.0, 1.791, 8.105], [1.551, 0.895, 8.729], [1.551, 0.895, 5.611], [-1.551, 4.477, 1.247], [-1.551, 4.477, 3.117], [-0.0, 3.582, 3.741], [-0.0, 3.582, 0.623], [-1.551, 4.477, 6.235], [-1.551, 4.477, 8.105], [-0.0, 3.582, 8.729], [-0.0, 3.582, 5.611], [3.102, 1.791, 1.247], [3.102, 1.791, 3.117], [4.653, 0.895, 3.741], [4.653, 0.895, 0.623], [3.102, 1.791, 6.235], [3.102, 1.791, 8.105], [4.653, 0.895, 8.729], [4.653, 0.895, 5.611], [1.551, 4.477, 1.247], [1.551, 4.477, 3.117], [3.102, 3.582, 3.741], [3.102, 3.582, 0.623], [1.551, 4.477, 6.235], [1.551, 4.477, 8.105], [3.102, 3.582, 8.729], [3.102, 3.582, 5.611]]}, "structure_after_relaxing": {"cell_A": [[6.204, 0.0, 0.0], [-3.102, 5.373, 0.0], [0.0, 0.0, 9.979]], "symbols": ["Al", "N", "Al", "N", "Al", "N", "Al", "N", "Al", "N", "Al", "N", "Al", "N", "Al", "N", "Al", "N", "Al", "N", "Al", "N", "Al", "N", "Al", "N", "Al", "N", "Al", "N", "Ga", "N"], "positions_A": [[0.0, 1.791, 1.232], [0.0, 1.791, 3.129], [1.549, 0.896, 3.728], [1.552, 0.895, 0.638], [0.0, 1.791, 6.221], [0.0, 1.791, 8.125], [1.551, 0.896, 8.717], [1.548, 0.897, 5.622], [-1.545, 4.481, 1.244], [-1.548, 4.479, 3.139], [0.0, 3.58, 3.728], [-0.0, 3.583, 0.638], [-1.549, 4.479, 6.21], [-1.517, 4.497, 8.103], [-0.0, 3.581, 8.717], [0.0, 3.578, 5.622], [3.102, 1.784, 1.244], [3.102, 1.788, 3.139], [4.655, 0.896, 3.728], [4.652, 0.895, 0.638], [3.102, 1.788, 6.21], [3.102, 1.751, 8.103], [4.653, 0.896, 8.717], [4.656, 0.897, 5.622], [1.545, 4.481, 1.244], [1.548, 4.479, 3.139], [3.102, 3.582, 3.724], [3.102, 3.582, 0.699], [1.549, 4.479, 6.21], [1.517, 4.497, 8.103], [3.102, 3.582, 8.725], [3.102, 3.582, 5.625]]}}, "second_layer": {"material": "Al0.625Ga0.375N", "cell": "one special quasirandom structure of 32 atoms", "unstrained_a_by_Vegards_law_A": 3.132, "mean_strain_in_plane_percent": -0.96, "strain_along_growth_axis_percent": 0.65, "mean_tensile_stress_in_plane_GPa": -4.4, "mean_bond_lengths_A": {"Al–N": 1.884, "Ga–N": 1.933}, "band_gap_eV": {"HSE06": 4.692, "HSE06 with spin–orbit coupling": 4.692}, "HSE06_valleys_above_conduction_edge_eV": {"Γ": [0.0], "U": [1.19, 1.21, 1.19], "K": [1.5], "M": [2.11, 2.19, 2.11]}, "r2SCAN_splitting_of_top_two_valence_bands_by_strain_and_the_cells_low_symmetry_eV": 0.086, "structure_before_relaxing": {"cell_A": [[6.204, 0.0, 0.0], [-3.102, 5.373, 0.0], [0.0, 0.0, 10.156]], "symbols": ["Al", "N", "Al", "N", "Al", "N", "Ga", "N", "Al", "N", "Ga", "N", "Ga", "N", "Al", "N", "Al", "N", "Al", "N", "Al", "N", "Ga", "N", "Al", "N", "Ga", "N", "Ga", "N", "Al", "N"], "positions_A": [[-0.0, 1.791, 1.27], [-0.0, 1.791, 3.174], [1.551, 0.895, 3.809], [1.551, 0.895, 0.635], [-0.0, 1.791, 6.348], [-0.0, 1.791, 8.252], [1.551, 0.895, 8.887], [1.551, 0.895, 5.713], [-1.551, 4.477, 1.27], [-1.551, 4.477, 3.174], [-0.0, 3.582, 3.809], [-0.0, 3.582, 0.635], [-1.551, 4.477, 6.348], [-1.551, 4.477, 8.252], [-0.0, 3.582, 8.887], [-0.0, 3.582, 5.713], [3.102, 1.791, 1.27], [3.102, 1.791, 3.174], [4.653, 0.895, 3.809], [4.653, 0.895, 0.635], [3.102, 1.791, 6.348], [3.102, 1.791, 8.252], [4.653, 0.895, 8.887], [4.653, 0.895, 5.713], [1.551, 4.477, 1.27], [1.551, 4.477, 3.174], [3.102, 3.582, 3.809], [3.102, 3.582, 0.635], [1.551, 4.477, 6.348], [1.551, 4.477, 8.252], [3.102, 3.582, 8.887], [3.102, 3.582, 5.713]]}, "structure_after_relaxing": {"cell_A": [[6.204, 0.0, 0.0], [-3.102, 5.373, 0.0], [0.0, 0.0, 10.164]], "symbols": ["Al", "N", "Al", "N", "Al", "N", "Ga", "N", "Al", "N", "Ga", "N", "Ga", "N", "Al", "N", "Al", "N", "Al", "N", "Al", "N", "Ga", "N", "Al", "N", "Ga", "N", "Ga", "N", "Al", "N"], "positions_A": [[0.0, 1.791, 1.277], [0.0, 1.751, 3.165], [1.551, 0.898, 3.792], [1.551, 0.901, 0.69], [-0.0, 1.784, 6.332], [-0.0, 1.829, 8.224], [1.551, 0.906, 8.906], [1.551, 0.931, 5.697], [-1.551, 4.474, 1.25], [-1.551, 4.517, 3.137], [-0.0, 3.582, 3.792], [0.0, 3.573, 0.646], [-1.551, 4.483, 6.366], [-1.551, 4.441, 8.319], [0.0, 3.573, 8.91], [0.0, 3.547, 5.73], [3.102, 1.791, 1.277], [3.102, 1.751, 3.165], [4.653, 0.898, 3.792], [4.653, 0.901, 0.69], [3.102, 1.784, 6.332], [3.102, 1.829, 8.224], [4.653, 0.906, 8.906], [4.653, 0.931, 5.697], [1.551, 4.474, 1.25], [1.551, 4.517, 3.137], [3.102, 3.582, 3.792], [3.102, 3.573, 0.646], [1.551, 4.483, 6.366], [1.551, 4.441, 8.319], [3.102, 3.573, 8.91], [3.102, 3.547, 5.73]]}}, "superlattice_before_relaxing": {"cell_A": [[6.204, 0.0, 0.0], [-3.102, 5.373, 0.0], [0.0, 0.0, 30.215]], "symbols": ["Al", "N", "Al", "N", "Al", "N", "Al", "N", "Al", "N", "Al", "N", "Al", "N", "Al", "N", "Al", "N", "Al", "N", "Al", "N", "Al", "N", "Al", "N", "Al", "N", "Al", "N", "Ga", "N", "Al", "N", "Al", "N", "Al", "N", "Al", "N", "Al", "N", "Al", "N", "Al", "N", "Al", "N", "Al", "N", "Al", "N", "Al", "N", "Ga", "N", "Al", "N", "Ga", "N", "Ga", "N", "Al", "N", "Al", "N", "Al", "N", "Al", "N", "Ga", "N", "Al", "N", "Ga", "N", "Ga", "N", "Al", "N", "Al", "N", "Al", "N", "Al", "N", "Ga", "N", "Al", "N", "Al", "N", "Al", "N", "Ga", "N"], "positions_A": [[0.0, 1.791, 1.232], [0.0, 1.791, 3.129], [1.549, 0.896, 3.728], [1.552, 0.895, 0.638], [0.0, 1.791, 6.221], [0.0, 1.791, 8.125], [1.551, 0.896, 8.717], [1.548, 0.897, 5.622], [-1.545, 4.481, 1.244], [-1.548, 4.479, 3.139], [0.0, 3.58, 3.728], [0.0, 3.583, 0.638], [-1.549, 4.479, 6.21], [-1.517, 4.497, 8.103], [0.0, 3.581, 8.717], [0.0, 3.578, 5.622], [3.102, 1.784, 1.244], [3.102, 1.788, 3.139], [4.655, 0.896, 3.728], [4.652, 0.895, 0.638], [3.102, 1.788, 6.21], [3.102, 1.751, 8.103], [4.653, 0.896, 8.717], [4.656, 0.897, 5.622], [1.545, 4.481, 1.244], [1.548, 4.479, 3.139], [3.102, 3.582, 3.724], [3.102, 3.582, 0.699], [1.549, 4.479, 6.21], [1.517, 4.497, 8.103], [3.102, 3.582, 8.725], [3.102, 3.582, 5.625], [0.0, 1.791, 11.211], [0.0, 1.791, 13.108], [1.549, 0.896, 13.707], [1.552, 0.895, 10.617], [-1.545, 4.481, 11.223], [-1.548, 4.479, 13.118], [0.0, 3.58, 13.707], [0.0, 3.583, 10.617], [3.102, 1.784, 11.223], [3.102, 1.788, 13.118], [4.655, 0.896, 13.707], [4.652, 0.895, 10.617], [1.545, 4.481, 11.223], [1.548, 4.479, 13.118], [3.102, 3.582, 13.703], [3.102, 3.582, 10.678], [0.0, 1.791, 16.245], [0.0, 1.751, 18.134], [1.551, 0.898, 18.761], [1.551, 0.901, 15.659], [0.0, 1.784, 21.3], [0.0, 1.829, 23.192], [1.551, 0.906, 23.874], [1.551, 0.931, 20.666], [-1.551, 4.474, 16.218], [-1.551, 4.517, 18.106], [-0.0, 3.582, 18.76], [0.0, 3.573, 15.614], [-1.551, 4.483, 21.335], [-1.551, 4.441, 23.287], [0.0, 3.573, 23.878], [0.0, 3.547, 20.698], [3.102, 1.791, 16.245], [3.102, 1.751, 18.134], [4.653, 0.898, 18.761], [4.653, 0.901, 15.659], [3.102, 1.784, 21.3], [3.102, 1.829, 23.192], [4.653, 0.906, 23.874], [4.653, 0.931, 20.666], [1.551, 4.474, 16.218], [1.551, 4.517, 18.106], [3.102, 3.582, 18.76], [3.102, 3.573, 15.614], [1.551, 4.483, 21.335], [1.551, 4.441, 23.287], [3.102, 3.573, 23.878], [3.102, 3.547, 20.698], [0.0, 1.791, 26.409], [0.0, 1.751, 28.298], [1.551, 0.898, 28.925], [1.551, 0.901, 25.823], [-1.551, 4.474, 26.382], [-1.551, 4.517, 28.27], [-0.0, 3.582, 28.924], [0.0, 3.573, 25.778], [3.102, 1.791, 26.409], [3.102, 1.751, 28.298], [4.653, 0.898, 28.925], [4.653, 0.901, 25.823], [1.551, 4.474, 26.382], [1.551, 4.517, 28.27], [3.102, 3.582, 28.924], [3.102, 3.573, 25.778]]}, "superlattice_after_relaxing": {"cell_A": [[6.204, 0.0, 0.0], [-3.102, 5.373, 0.0], [0.0, 0.0, 30.215]], "symbols": ["Al", "N", "Al", "N", "Al", "N", "Al", "N", "Al", "N", "Al", "N", "Al", "N", "Al", "N", "Al", "N", "Al", "N", "Al", "N", "Al", "N", "Al", "N", "Al", "N", "Al", "N", "Ga", "N", "Al", "N", "Al", "N", "Al", "N", "Al", "N", "Al", "N", "Al", "N", "Al", "N", "Al", "N", "Al", "N", "Al", "N", "Al", "N", "Ga", "N", "Al", "N", "Ga", "N", "Ga", "N", "Al", "N", "Al", "N", "Al", "N", "Al", "N", "Ga", "N", "Al", "N", "Ga", "N", "Ga", "N", "Al", "N", "Al", "N", "Al", "N", "Al", "N", "Ga", "N", "Al", "N", "Al", "N", "Al", "N", "Ga", "N"], "positions_A": [[0.0, 1.783, 1.228], [0.0, 1.787, 3.124], [1.55, 0.896, 3.73], [1.551, 0.892, 0.614], [-0.0, 1.791, 6.227], [-0.0, 1.79, 8.13], [1.55, 0.895, 8.729], [1.549, 0.897, 5.622], [-1.551, 4.484, 1.244], [-1.551, 4.48, 3.137], [-0.0, 3.579, 3.724], [0.0, 3.583, 0.675], [-1.548, 4.478, 6.216], [-1.516, 4.496, 8.108], [-0.0, 3.581, 8.729], [-0.0, 3.578, 5.619], [3.102, 1.783, 1.229], [3.102, 1.787, 3.128], [4.654, 0.896, 3.73], [4.653, 0.892, 0.614], [3.102, 1.787, 6.219], [3.102, 1.75, 8.11], [4.653, 0.895, 8.729], [4.655, 0.897, 5.622], [1.551, 4.484, 1.244], [1.551, 4.48, 3.137], [3.102, 3.58, 3.728], [3.102, 3.583, 0.676], [1.548, 4.478, 6.216], [1.516, 4.496, 8.108], [3.102, 3.581, 8.736], [3.102, 3.58, 5.627], [-0.0, 1.79, 11.226], [0.0, 1.791, 13.123], [1.55, 0.897, 13.726], [1.552, 0.894, 10.628], [-1.545, 4.48, 11.242], [-1.548, 4.478, 13.135], [-0.0, 3.579, 13.732], [-0.0, 3.582, 10.628], [3.102, 1.783, 11.239], [3.102, 1.787, 13.131], [4.654, 0.897, 13.726], [4.652, 0.894, 10.628], [1.545, 4.48, 11.242], [1.548, 4.478, 13.135], [3.102, 3.58, 13.726], [3.102, 3.581, 10.689], [0.0, 1.785, 16.222], [0.0, 1.75, 18.12], [1.551, 0.9, 18.749], [1.55, 0.898, 15.616], [0.0, 1.786, 21.292], [0.0, 1.83, 23.19], [1.551, 0.908, 23.871], [1.551, 0.933, 20.66], [-1.551, 4.482, 16.211], [-1.551, 4.522, 18.101], [-0.0, 3.582, 18.743], [-0.0, 3.578, 15.626], [-1.551, 4.484, 21.322], [-1.551, 4.442, 23.285], [0.0, 3.575, 23.872], [0.0, 3.547, 20.691], [3.102, 1.786, 16.219], [3.102, 1.75, 18.118], [4.653, 0.9, 18.749], [4.654, 0.898, 15.616], [3.102, 1.786, 21.292], [3.102, 1.83, 23.19], [4.653, 0.908, 23.871], [4.653, 0.933, 20.66], [1.551, 4.482, 16.211], [1.551, 4.522, 18.101], [3.102, 3.581, 18.743], [3.102, 3.579, 15.623], [1.551, 4.484, 21.322], [1.551, 4.442, 23.285], [3.102, 3.575, 23.872], [3.102, 3.547, 20.691], [0.0, 1.794, 26.411], [0.0, 1.753, 28.307], [1.551, 0.895, 28.923], [1.551, 0.902, 25.828], [-1.551, 4.473, 26.379], [-1.551, 4.514, 28.272], [-0.0, 3.584, 28.934], [0.0, 3.574, 25.779], [3.102, 1.794, 26.41], [3.102, 1.754, 28.307], [4.653, 0.895, 28.923], [4.653, 0.902, 25.828], [1.551, 4.473, 26.379], [1.551, 4.514, 28.272], [3.102, 3.584, 28.933], [3.102, 3.574, 25.779]]}, "run_times": ["r²SCAN+rVV10 relaxation of a strained layer in VASP, 2 runs (32 atoms): 509 to 875 s each on 16 vCPUs (AMD EPYC, Intel Xeon).", "r²SCAN and HSE06 levels of a strained layer in VASP, 2 runs (32 atoms): 854 to 1,803 s each on 16 vCPUs (AMD EPYC).", "r²SCAN levels of a strained layer, without and with spin–orbit coupling, in VASP, 2 runs (32 atoms): 320 to 700 s each on 16 vCPUs (AMD EPYC).", "r²SCAN relaxation of the superlattice in VASP, 2 runs (96 atoms): 462 to 736 s each on 60 vCPUs (AMD EPYC)."]}